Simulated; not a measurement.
{"property": "capture of carriers at a defect's level", "host": "4H-SiC", "formula": "SiC", "space_group": "P6_3mc", "defect": "Mn on a site of Si", "symbol": "Mn_Si", "level": "(+1/0)", "lies_on": "the hexagonal site of Si", "series": ["Capture at the levels of Mn_Si in 4H-SiC", "Capture at the (+1/0) level of Mn_Si in 4H-SiC, alone and with a neighbouring defect", "Capture at the (+1/0) level of defects on a site of Si in 4H-SiC", "Capture at the (+1/0) level of Mn on a group-IV site, in several hosts"], "method": "Every value is calculated by DFT, and not measured, in our plane-wave PAW DFT code. Each is under its method's name: the screened hybrid HSE06; DD-r²SCAN, which is r²SCAN with a share of 1/ε∞ = 0.151 of unscreened exact exchange; the middle-range hybrid HISS; or plain r²SCAN, whose gap is too narrow. The cell has 160 sites, on r²SCAN's lattice, with a shifted 2×2×2 k-mesh and smooth cutoffs centred on 390 eV (HSE06 and HISS) and 480 eV (DD-r²SCAN and r²SCAN). Each charge's start came from a search of many sites, shapes and spins in r²SCAN and HSE06. HSE06 relaxed those starts. To find two states that a downhill path joins, one charge's structure is then given the other charge and relaxed. Each method relaxed both states at those spins, and followed each along the line through the minima, with closed shells kept unpolarised. Lower electronic states were searched for at both minima's structures, and not at the other points. The points take a looser SCF tolerance than the default, which moved a test's energy by under 0.2 meV. Where the carrier leaves its orbital on the defect, the difference of the two curves is extended as a straight line. Levels have Kumagai and Oba's correction (Phys. Rev. B 89, 195205), and count from that method's own band edges. The ions beyond the cell are added, as a second vibration that a point charge displaces, to the relaxation energies, Huang–Rhys factors, light, barriers and cross-sections. Cross-sections follow Alkauskas, Yan and Van de Walle (Phys. Rev. B 90, 075202), on each method's anharmonic curves. All take HSE06's electron–phonon coupling with the bands within 26 meV of the edge, uncorrected for the cell's charge, and a point charge's Sommerfeld factor at HSE06's harmonic mean mass. That analysis is by our own code. There is no spin–orbit coupling, dispersion term, vibrational entropy or narrowing of the gap by vibrations.", "lab_check": {"result": "This kind missed most of the marks that were set before it was compared with measurements. Only its levels passed. The figures are HSE06's, mostly for Si, Ge and GaN, and no gate oxide or silicon nitride was checked.", "levels": "Passed in HSE06 and DD-r²SCAN, and missed in the other two. 55 of 57 were found, and missed by 0.13 eV on average (10% of the gap), and by up to 0.67. DD-r²SCAN's missed by 0.13, HISS's by 0.18 and r²SCAN's by 0.28. Differences within a host missed by 0.14 eV, which is 90% of their mean size, though those over 0.2 eV had the right sign in 93% of pairs. The only three in oxides (Ga₂O₃ and ZnO) were all about 0.4 eV too shallow (34 to 71% of their depth). HSE06's gaps of GaN and AlN are 8% too narrow, and the other hybrids' 5 to 16% too wide. Oxides' gaps may be further off.", "relaxation_energies": "Missed. 20 were too large by 0.17 eV on average (53% of the measured mean), as an offset and not a factor, and the other hybrids' were larger still. In GaN about 0.07 eV of that comes from how the measured ones are defined. Changes within a host were good to 28%, and those over 0.1 eV had the right sign in 96% of pairs. Ten phonon energies were 37% too low, largely as they leave out the ions beyond the cell.", "light": "Missed. All 16 energies were too low, by 0.45 eV on average (17%; DD-r²SCAN's missed by 12% and HISS's by 11%) and by up to 1.3 in ZnO, though changes over 0.2 eV within a host all had the right sign. Ten widths in GaN were within 11% on average, but their order was unreliable.", "cross_sections": "Missed badly. 30 of 44 got a value. The 16 that release under three times their relaxation energy were off by a median factor of 10, and by up to 10⁵. The other 14 were off by a median factor of about 6,000, and by up to 10¹⁰ or more, nearly all too low, as were all 7 at attractive centres.", "barriers": "Missed. The cross-sections' own had a value for only 11, which missed by 0.02 eV on average, or as much as their size. Of the 16 classical barriers on the curves, 8 were under 0.1 eV, and the rest were 0.12 to 2.3 eV. So a high barrier or a small cross-section here doesn't show that the real capture is slow."}, "known_error": "A random sample, of 69 levels of 25 defects, was repeated in HSE06 in a cell about twice as large, at one k-point. In gaps over 2 eV the levels moved by 0.3% of the gap on average, the relaxation energies by 1.5% of their mean and the barriers by 5% of theirs. In narrower gaps those were 1.3%, 7% and 27%, the last mostly in a few cases. Cross-sections typically moved under twofold, but at worst by over 10⁵ (in Ge). By the later, fuller set of those repeats, about one in nine distances between the minima, and one in seven Huang–Rhys factors, moved by 10% or more. Searching 26 crossings in all coordinates changed their barriers by about 20% of their mean, and lowered 5 by over 0.1 eV. In a small cell, VASP's HSE06 repeated 172 sums of the two relaxation energies to 0.3% of their mean in the wider gaps, and to 0.5% in the narrower. In one more it ended in another electronic state, and was 55% higher. A barrier that rests on an extended curve is rough. Searching 47 defects again, with three times the random moves, found a state that was over 0.1 eV lower at 5 of their 154 stable charges (3%), all in oxides.", "definitions": "Q is the mass-weighted distance along the straight line from the higher charge's minimum (x = 0) to the lower's (x = 1). A charge's relaxation energy is its energy at the other's structure above its own minimum. Its phonon energy is from the cell's curvature along Q about that minimum, and its Huang–Rhys factor counts the phonons in its relaxation. A barrier on the curves is the least classical energy at which the two states meet, with the carrier at its band's edge. Tunnelling or a crossing off the line can make a real activation energy far lower, and a repulsive centre's field adds to it. Marcus's is (released − λ)²/4λ, for the mean relaxation energy λ, where the two are within twofold. A capture is inverted if it releases more than the final charge's relaxation energy. Light's energies are vertical ones, between the level and that band's edge. They're given where they lie in the gap and both charges keep the carrier on the defect, and don't show that it glows. A width is at half height, for a Gaussian. It takes one vibration along the line for all those in the cell, and so is narrower than they would give wherever soft and stiff ones both take part. A cross-section is for direct capture by many phonons alone, into one final structure, and is the coefficient over √(3kT/m), with the density-of-states mass. It leaves out capture through excited or hydrogen-like states, other vibrations, Auger capture and light, so a real one can be far larger. The carrier is taken to be in its band, though many oxides trap holes by themselves. A host's atom between the sites, with an empty site beside it, has sometimes just swung aside by about 1 Å, with its bonds whole. A small v is a vacancy.", "band_gap_eV": {"HSE06": 3.14, "DD-r²SCAN": 3.5, "HISS": 3.68, "r²SCAN": 2.61}, "level_above_valence_band_eV": {"HSE06": 1.04, "DD-r²SCAN": 1.18, "HISS": 1.11, "r²SCAN": 0.99}, "distance_between_the_minima_u½Å": {"HSE06": 0.8, "DD-r²SCAN": 0.79, "HISS": 0.77, "r²SCAN": 0.73}, "longest_move_of_an_atom_Å": {"HSE06": 0.11, "DD-r²SCAN": 0.1, "HISS": 0.09, "r²SCAN": 0.1}, "part_of_each_relaxation_energy_from_ions_beyond_the_cell_eV": 0.09, "states": [{"charge": 1, "net_spin_μB": 2, "structure_in_HSE06": "One Mn lies on a 4-fold site of Si, with 4 C at 1.91 Å.", "relaxation_energy_eV": {"HSE06": 0.36, "DD-r²SCAN": 0.35, "HISS": 0.33, "r²SCAN": 0.34}, "phonon_energy_meV": {"HSE06": 60, "DD-r²SCAN": 61, "HISS": 58, "r²SCAN": 64}, "Huang_Rhys_factor": {"HSE06": 5.2, "DD-r²SCAN": 5.1, "HISS": 4.9, "r²SCAN": 4.7}}, {"charge": 0, "net_spin_μB": 3, "structure_in_HSE06": "One Mn lies on a 4-fold site of Si, with 4 C at 1.96 to 2.00 Å.", "relaxation_energy_eV": {"HSE06": 0.4, "DD-r²SCAN": 0.4, "HISS": 0.36, "r²SCAN": 0.37}, "phonon_energy_meV": {"HSE06": 64, "DD-r²SCAN": 64, "HISS": 63, "r²SCAN": 66}, "Huang_Rhys_factor": {"HSE06": 5.6, "DD-r²SCAN": 5.5, "HISS": 5.1, "r²SCAN": 4.9}}], "electron_capture": {"reaction": "Mn_Si(+1) + e⁻ → Mn_Si(0)", "centre": "attractive", "energy_released_eV": {"HSE06": 2.1, "DD-r²SCAN": 2.32, "HISS": 2.57, "r²SCAN": 1.62}, "barrier_rests_on_an_extended_curve_in": "HSE06, DD-r²SCAN, HISS and r²SCAN", "barrier_on_the_curves_eV": {"HISS": "over 2.5"}, "Marcus's_barrier_eV": {"HSE06": 1.97, "DD-r²SCAN": "over 2.5", "HISS": "over 2.5", "r²SCAN": 1.13}, "emitted_light_eV": {"HSE06": 1.7, "DD-r²SCAN": 1.92, "HISS": 2.21, "r²SCAN": 1.25}, "its_width_at_0_K_eV": {"HSE06": 0.42, "DD-r²SCAN": 0.42, "HISS": 0.4, "r²SCAN": 0.4}, "absorbed_light_that_frees_the_carrier_eV": {"HSE06": 2.46, "DD-r²SCAN": 2.67, "HISS": 2.9, "r²SCAN": 1.96}, "doubts_on_the_cross_section": "In HSE06 the capture releases over three times its relaxation energy, where one vibration gives far too little, and other routes usually take over. An attractive centre often captures much faster through its hydrogen-like states.", "direct_multiphonon_cross_section_at_300_K_cm²": {"HSE06": 5.5e-23, "DD-r²SCAN": "under 1e-24", "HISS": "under 1e-24", "r²SCAN": 8.2e-20}, "in_HSE06": {"coupling_eV_per_u½Å": 0.045, "coupling_taken_at": "Mn_Si(0)", "Sommerfeld_factor_at_300_K": 9.5, "coefficient_at_300_K_cm³_per_s": 1.1e-15, "cross_section_cm²": {"150 K": 4.2e-23, "450 K": 1.7e-22}, "its_activation_energy_near_300_K_eV": 0.05}}, "hole_capture": {"reaction": "Mn_Si(0) + h⁺ → Mn_Si(+1)", "centre": "neutral", "energy_released_eV": {"HSE06": 1.04, "DD-r²SCAN": 1.18, "HISS": 1.11, "r²SCAN": 0.99}, "Marcus's_barrier_eV": {"HSE06": 0.29, "DD-r²SCAN": 0.44, "HISS": 0.42, "r²SCAN": 0.29}, "emitted_light_eV": {"HSE06": 0.68, "DD-r²SCAN": 0.83, "HISS": 0.78, "r²SCAN": 0.65}, "its_width_at_0_K_eV": {"HSE06": 0.37, "DD-r²SCAN": 0.37, "HISS": 0.37, "r²SCAN": 0.38}, "absorbed_light_that_frees_the_carrier_eV": {"HSE06": 1.44, "DD-r²SCAN": 1.58, "HISS": 1.47, "r²SCAN": 1.35}, "doubts_on_the_cross_section": "The coupling along the line is very weak, as it is where symmetry forbids it, so other vibrations, or a band just past the edge, may carry the capture.", "direct_multiphonon_cross_section_at_300_K_cm²": {"HSE06": 3.1e-20, "DD-r²SCAN": 3.7e-21, "HISS": 8.1e-21, "r²SCAN": 5.1e-20}, "its_range_among_the_hybrids_in_decades": 0.9, "in_HSE06": {"coupling_eV_per_u½Å": 0.0014, "coupling_taken_at": "Mn_Si(+1)", "Sommerfeld_factor_at_300_K": 1.0, "coefficient_at_300_K_cm³_per_s": 2.9e-13, "cross_section_cm²": {"150 K": 3.4e-20, "450 K": 4e-20}, "its_activation_energy_near_300_K_eV": 0.01}}, "agreement_between_methods": {"the_level_lies": {"in the gap's lower half": "HSE06, DD-r²SCAN, HISS and r²SCAN"}, "the_lower_barrier_on_the_curves_is": {"the hole's": "HSE06, DD-r²SCAN, HISS and r²SCAN"}, "the_electron's_capture_is": {"inverted": "HSE06, DD-r²SCAN, HISS and r²SCAN"}, "the_hole's_capture_is": {"inverted": "HSE06, DD-r²SCAN, HISS and r²SCAN"}, "range_of_λ_among_the_hybrids_as_percent_of_its_mean": 8}, "atoms_in_HSE06": {"orbital_that_takes_the_carrier": "By Löwdin's projections at x = 0.5 and one k-point, which can make like atoms differ, it has 33% on C4 (mostly p), 28% on Mn1 (mostly d) and 6% on C3 (mostly p), and 4% on the half of the atoms that is furthest from the defect.", "bonds_and_near_distances_that_change_most_Å_from_+1_to_0": ["C4–Mn1 1.915 → 1.995", "C4–Si1 1.906 → 1.848", "Si3–C4 1.906 → 1.849", "C4–Si2 1.906 → 1.851", "C1–Mn1 1.910 → 1.958", "C3–Mn1 1.911 → 1.958"], "columns": "atom | place at x = 0, in Å from the defect's middle | move to x = 1, in Å | moments at x = 0 and 1, in μB | Bader charges likewise", "nearest_atoms": ["Mn1 | 0.00 0.00 0.00 | 0.00 0.00 0.03 | 2.53 3.14 | 1.27 1.28", "C1 | -1.56 -0.90 -0.63 | -0.02 -0.01 -0.04 | -0.11 -0.10 | -2.32 -2.43", "C2 | 1.56 -0.90 -0.63 | 0.02 -0.01 -0.04 | -0.11 -0.10 | -2.32 -2.42", "C3 | 0.00 1.80 -0.63 | 0.00 0.03 -0.05 | -0.11 -0.09 | -2.32 -2.43", "C4 | 0.00 0.00 1.92 | 0.00 0.00 0.11 | -0.10 0.06 | -2.33 -2.66", "Si1 | 1.56 -0.90 2.52 | -0.03 0.02 0.03 | 0.00 0.02 | 2.86 2.87", "Si2 | 0.00 1.80 2.52 | 0.00 -0.04 0.02 | 0.00 0.02 | 2.86 2.87", "Si3 | -1.56 -0.90 2.52 | 0.03 0.02 0.03 | 0.00 0.02 | 2.86 2.87"]}, "curves_in_HSE06": {"columns": "x | Q in u½Å | the cell's energy in eV above its own minimum, of Mn_Si(+1) | of Mn_Si(0). Brackets mark a point that the curve leaves out, as one charge's electrons are changing their state there or before it, and a dash one that wasn't obtained.", "points": ["-2.91 | -2.32 | 2.610 | –", "-2.17 | -1.73 | 1.410 | –", "-1.45 | -1.15 | 0.611 | –", "-0.72 | -0.57 | 0.146 | (0.785)", "0.00 | 0.00 | 0.000 | 0.310", "0.25 | 0.20 | 0.017 | 0.174", "0.50 | 0.40 | 0.068 | 0.077", "0.75 | 0.60 | 0.151 | 0.019", "1.00 | 0.80 | 0.266 | 0.000", "1.67 | 1.33 | 0.731 | 0.139", "2.40 | 1.91 | 1.476 | 0.600", "3.13 | 2.50 | 2.493 | 1.402", "3.90 | 3.11 | (3.832) | 2.603"]}, "host_crystal": {"primitive_cell_Å": ["3.0779 0.0000 0.0000", "-1.5390 2.6655 0.0000", "0.0000 0.0000 10.0772"], "supercell_matrix": [[0, 4, 0], [2, -1, -1], [-5, -2, 0]], "nearest_image_Å": 12.3, "means_over_directions_in_r²SCAN": {"optical_permittivity": 6.64, "static_permittivity": 10.0, "mean_longitudinal_optical_phonon_meV": 121}, "masses_of_one_band_and_valley_in_HSE06": {"electron": {"density_of_states": 0.35, "harmonic_mean": 0.34}, "hole": {"density_of_states": 1.6, "harmonic_mean": 0.68}}}, "run_times": ["HSE06 relaxation and search for lower electronic states in our DFT code, 2 runs (160 atoms): 22 to 42 s each on one H200.", "HSE06 relaxation and search for lower electronic states in our DFT code (160 atoms): 48 s on one H100.", "HSE06 in our DFT code: both charges' relaxations, the points of both curves, and the searches for lower electronic states (160 atoms): 243 s on one H200.", "HSE06 relaxation of the perfect supercell, and band edges in the primitive cell, in our DFT code (160 atoms): 12 s on one H200.", "HSE06 electron–phonon couplings with the band edges in our DFT code (160 atoms): 124 s on one H200.", "DD-r²SCAN in our DFT code: both charges' relaxations, the points of both curves, and the searches for lower electronic states (160 atoms): 317 s on one H200.", "DD-r²SCAN relaxation of the perfect supercell, and band edges in the primitive cell, in our DFT code (160 atoms): 13 s on one H200.", "HISS in our DFT code: both charges' relaxations, the points of both curves, and the searches for lower electronic states (160 atoms): 362 s on one H200.", "HISS relaxation of the perfect supercell, and band edges in the primitive cell, in our DFT code (160 atoms): 33 s on one H200.", "r²SCAN in our DFT code: both charges' relaxations, the points of both curves, and the searches for lower electronic states (160 atoms): 1,520 s on 32 vCPUs (AMD EPYC).", "r²SCAN relaxation of the perfect supercell, and band edges in the primitive cell, in our DFT code (160 atoms): 26 s on 32 vCPUs (AMD EPYC)."]}